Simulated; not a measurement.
{"formula": "NiSbSe", "space_group": "Pmn2_1", "property": "electric field gradients and quadrupole couplings", "method": {"name": "r²SCAN", "program": "our DFT code", "known_error": "In our tests on 74 crystals, none a known magnet or with a U, 83 quadrupole couplings lay typically 10% from the measured ones, but small ones can be far off, and in four salts with nearly degenerate d orbitals Fe's Mössbauer splittings were mostly 1.6 to 3 times too large."}, "notes": ["The gradients are for atoms at rest. Vzz is the tensor's principal value of largest size. A coupling is the size of eQVzz/h, for the isotope's tabulated quadrupole moment Q (Stone, IAEA, INDC(NDS)-0833, 2021).", "Spin–orbit coupling is left out, which can move the gradients at and beside Sb. In our tests it moved some heavy elements' by next to nothing, and Bi's in Bi₂Se₃ by over half.", "The gradient at Ni is less sure than the known error says. In our repeats of gradients over 0.3 × 10²¹ V/m² that passed our other checks, our DFT code's and VASP's sizes differed by over a quarter at 17 of 48 sites of Ni and 12 of 44 of Ir, against 4% of all others.", "The gradients are those of the magnetic state, whose order, uneven filling of the orbitals or slight distortion can give a site a gradient or an asymmetry that the structure's symmetry forbids. Where it makes a site's atoms differ, the largest is given. An NQR line leaves out the hyperfine field of that order, which would split it."], "caution": "Some of these results are doubtful; see the notes after them.", "structure": {"cell": {"a": 3.799, "b": 5.078, "c": 6.083}, "sites": [["Ni", "2a", 0, 0.2354, 0], ["Sb", "2a", 0, 0.4673, 0.3699], ["Se", "2a", 0, 0.0397, 0.6338]], "relaxed_in": "r²SCAN", "starting_structure": "a calculated one from the Alexandria database"}, "values": {"sites": {"Ni": {"Vzz_1e21_V_per_m2": 2.02, "asymmetry": 0.33, "isotope": "61Ni", "quadrupole_coupling_size_MHz": 7.9, "highest_NQR_line_MHz": 4.02}, "Sb": {"Vzz_1e21_V_per_m2": 28.4, "asymmetry": 0.16, "Vzz_axis": "towards a neighbouring Se", "isotope": "121Sb", "quadrupole_coupling_size_MHz": 372, "highest_NQR_line_MHz": 111}, "Se": {"Vzz_1e21_V_per_m2": -12.9, "asymmetry": 0.93}}}, "ground_state": {"method": "r²SCAN", "program": "our DFT code", "energy_above_hull_meV_per_atom": 0, "magnetic_order": "ferromagnetic", "kind_of_order_is_decided_in_this_method": false}, "notes_on_the_results": {"notes": ["By Löwdin's projections, Sb's p orbital along the axis of Vzz holds 0.85 electrons, and the two across it 1.14 each on average. These counts move charge from anions to cations, so they compare only between sites with like neighbours, and to about 0.03 electron. In our tests such counts followed large changes of a gradient, but not always those of about 10%.", "At Ni and Se, a coarser mesh of k-points may change the gradient by up to a quarter, or by 0.04 × 10²¹ V/m² where it is small.", "Where the asymmetry is near 1, Vzz's sign and axis say little.", "The remaining notes are on the crystal's structure and ground state.", "The magnetic order is undecided, since the lowest states are too close to rank with confidence. DFT often gives a metal weak moments that the real one lacks, so this one's may not be real."]}, "run_times": {"this_property": ["Our DFT code, r²SCAN single point with electric field gradients, 2 runs (6 atoms, spin-polarised): 1.7 min (1,512 k-points) and 3.1 min (3,360 k-points) on 16 vCPUs (AMD EPYC).", "Our DFT code, r²SCAN single point (6 atoms, 756 k-points, spin-polarised): 3.7 min on 4 vCPUs (AMD EPYC).", "Together these used 92 vCPU-minutes."]}}